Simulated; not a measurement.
{"formula": "FeNb4S8", "space_group": "P6_3/mmc", "property": "vacancy", "of": {"defect": "Fe vacancy", "charge": 0}, "method": {"name": "r²SCAN supercell, relaxed in a fixed cell", "program": "dft", "known_error": "In 25 pure metals the vacancy's energy was 0.3 eV from the measured one on average and up to 1.1 eV off; no alloy or metallic compound was checked, and of magnetic compounds only two oxides, whose O vacancies were 0.3 and 0.9 eV too high."}, "notes": ["It is in an antiferromagnetic supercell of 104 atoms that repeats every 13.4 Å.", "In the compound the chemical potential of Fe is at most its element's, and wherever it is lower, the vacancy costs less by as much.", "The remaining notes are on the crystal's structure and ground state.", "Without a U, r²SCAN can turn an insulating sulfide or selenide with moments into a metal, as r²SCAN did GaV₄S₈ in our tests, though most such metals had no gap in HSE06 either.", "r²SCAN can give a metal moments that are too large, or that the real one lacks, and can choose the wrong order."], "caution": "Some of these results are doubtful; see the notes after them.", "values": {"formation_energy_with_its_atom_put_in_its_element_eV": 1.25, "the_same_with_no_atom_moved_eV": 1.32, "element_as": "ferromagnetic bcc Fe (space group Im-3m)", "change_of_net_moment_muB": 2.6}, "structure": {"cell": {"a": 6.707, "c": 12.121}, "sites": [["Fe", "2a", 0, 0, 0], ["Nb", "2b", 0, 0, 0.25], ["Nb", "6h", 0.4946, 0.9892, 0.25], ["S", "4f", "1/3", "2/3", 0.1196], ["S", "12k", 0.1676, 0.3352, 0.6221]], "relaxed_in": "r²SCAN", "starting_structure": "a calculated one from the Materials Project"}, "ground_state": {"method": "r²SCAN", "program": "dft", "energy_above_hull_meV_per_atom": 0, "magnetic_order": "antiferromagnetic"}, "notes_on_the_results": {"notes": ["Relaxing moves the nearest atoms: 6 S by 0.01 Å outwards.", "A learned potential (PET-OMat) gave DFT its first guess. It finds the crystal itself ready to distort, which may be its own error, so it didn't look for other minima, and one may be lower.", "The remaining notes are on the crystal's structure and ground state.", "Learned potentials relaxed some other structures of this formula and put them higher, and DFT didn't calculate them, so one may still be lower."]}, "run_times": {"this_property": ["The learned potential PET-OMat, relaxations of a supercell with a vacancy (103 atoms, 1 defect position): 39 s on 16 vCPUs (AMD EPYC).", "r²SCAN relaxation in a fixed cell, 2 runs (2×2×2 k-mesh, spin-polarised, 5 steps): 90 s (104 atoms) and 5.2 min (103 atoms) on 16 vCPUs (Intel Xeon).", "r²SCAN single point, 4 runs (spin-polarised): from 27 s (52 atoms, 16 k-points) to 16 min (103 atoms, 96 k-points) on 16 vCPUs (Intel Xeon), summing to 22 min.", "Together these used 7.9 vCPU-hours.", "Its runs, timed or not, include those on the perfect crystal, but not any shared ones behind its element's energy."]}}